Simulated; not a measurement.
{"fragment": "HF", "formula": "HF", "face": "Al₃Ta(110)", "about": "Part of a network of reactions for the thermal atomic layer deposition of Al3Ta on itself. The slab was cut from the crystal at rev-vdW-DF2's lattice (a = 3.846, c = 8.550 Å), and is 8.1 Å thick, with its lowest 57% of atoms held and Al outermost. In rev-vdW-DF2 it had the lowest surface energy of 23 endings of 9 low-index faces that aren't polar, each in its smallest cell, at chemical potentials midway between those of the film's equilibria with its two neighbouring solids. In rev-vdW-DF2's tests of this slab with Cl, CO and an adatom, a finer k-mesh than the energies' moved an energy of adsorption by up to 0.01 eV (0.7%), a wider cell (where the site was the same) by 0.01 eV (0.6%), and more held layers by 0.04 eV (2.3%), where the percentages are of those energies' mean size.", "method": "Plane-wave PAW DFT. rev-vdW-DF2 made the structures and vibrations, from starts that learned potentials proposed, and r²SCAN+rVV10, optB88-vdW and RPBE are single points on those structures. optB88-vdW is close kin to rev-vdW-DF2, so their agreement shows little, and RPBE has no dispersion, so it binds large fragments too weakly. A star marks what is adsorbed. Each fragment is alone in its cell on a clean face, where a film that grows is crowded and rough. Energies are electronic, with no zero-point energy unless they say so. The slab is Al66Ta18, with its lowest 48 atoms held, in a cell of 1.40 nm² by 25 Å, with a dipole correction. Its k-mesh is 2×2 shifted for structures and 3×3 for energies, which are extrapolated from a Gaussian smearing of 0.2 eV. Each energy had a search for lower electronic states. rev-vdW-DF2's also tested for a magnet, and the other methods have spin only where it found one. Free molecules and solids were relaxed in rev-vdW-DF2 too, in cells and meshes of their own, and each method has one cutoff for them and the slab. Atoms count as bonded within 1.22 times the sum of their covalent radii plus 0.1 Å, and hollows of different stacking aren't told apart. Wavenumbers are with the slab held still, so by the reduced mass the stretch of a bond to one of its atoms is too low, by up to about half where that atom is much the lighter.", "search": "The learned potential PET-MAD relaxed 32 starts, which were made by docking it at random sites. It then tried 16 changes to the lowest. Another learned potential relaxed 48 more starts. DFT relaxed 5 of the proposed structures.", "known_errors": ["Against 9 binding energies of H, O and small molecules on Ru, Rh and Ir, derived from measurements, the mean absolute error was 0.33 eV (29% of the mean size) in rev-vdW-DF2, 0.49 (43%) in r²SCAN+rVV10, 0.33 (29%) in optB88-vdW and 0.29 (25%) in RPBE. In rev-vdW-DF2, all of them were too strong. RPBE's error is mostly that of NH₃ and two alkanes, which it binds too weakly or not at all. In rev-vdW-DF2, 7 differences between them of over 0.2 eV (0.61 on average) were 25% off, and 100% had the right sign. So rev-vdW-DF2 missed our pass mark (0.2 eV and 25%, with differences under 50% off and 85% right in sign). Trends between faces are barely tested. No measured case had a halogen, a precursor or a large ligand, or was on Mo or a compound.", "A random 75 early fragments were searched again, about three times as hard and from another seed. In rev-vdW-DF2 that found a state over 0.1 eV lower (3% of a mean formation energy) in 6 of them, by at most 0.8 eV. The larger ones among them had had about 50 to 65 starts on PET-MAD, where later ones have 112."], "adsorption_energy_eV": {"reaction": "HF(g) → HF*", "rev-vdW-DF2": -0.3, "r²SCAN+rVV10": -0.31, "optB88-vdW": -0.31, "RPBE": -0.17, "range": "0.14 eV, 51% of their mean size (0.01 eV without RPBE)", "signs": "agree"}, "desorption": {"about": "Whole, by detailed balance with an ideal gas, assuming that every collision sticks with no barrier, on 15 sites a nm². It may react sooner. The adsorbate's atoms vibrate harmonically on a rigid slab, with imaginary modes and those under 50 cm⁻¹ raised to that, which understates the entropy of what is loosely bound.", "°C": [200, 300, 400], "rev-vdW-DF2_zero_point_change_on_adsorbing_eV": 0.02, "free_energy_of_adsorption_at_10_Pa_eV": {"rev-vdW-DF2": [0.62, 0.8, 0.98], "r²SCAN+rVV10": [0.6, 0.79, 0.97], "optB88-vdW": [0.61, 0.79, 0.97], "RPBE": [0.75, 0.93, 1.12]}, "log10_rate_constant_per_s": {"rev-vdW-DF2": [10.8, 11.3, 11.5], "r²SCAN+rVV10": [10.7, 11.2, 11.5], "optB88-vdW": [10.7, 11.2, 11.5], "RPBE": [12.2, 12.4, 12.5], "range": [1.5, 1.2, 1.0], "range_without_RPBE": [0.1, 0.1, 0.0]}}, "in_rev-vdW-DF2": {"bonded": "no bond to the slab", "bonds_to_the_slab_Å": "none, and the nearest contact is 2.95 Å", "own_bonds_Å": {"F1–H2": 0.95}, "bader_charge_e": -0.12, "bader_charges_e": {"F1": -0.75, "H2": 0.62}, "work_function_eV": {"clean": 4.01, "with_it": 4.4}, "largest_move_of_a_slab_atom_Å": 0.01, "wavenumbers_cm-1": "15 38 95 272 382 3465", "structure_Å": "F1 0.00 0.00 2.65; H2 -0.04 0.00 1.69"}, "run_times": ["a search for a fragment's poses with the learned potential PET-MAD (86 atoms): 144 s on 16 vCPUs (Intel Xeon).", "relaxations with a learned potential, and not DFT (86 atoms): 8 s on one shared H100.", "rev-vdW-DF2 relaxation of a slab, 6 runs (84 to 86 atoms): 35 to 295 s each on 16 vCPUs (AMD EPYC, Intel Xeon).", "rev-vdW-DF2 single point on a slab, with a search for lower electronic states, 3 runs (84 to 86 atoms): 18 to 240 s each on 16 vCPUs (AMD EPYC).", "r²SCAN+rVV10 single point on a slab, with a search for lower electronic states, 2 runs (84 to 86 atoms): 126 to 344 s each on 16 vCPUs (AMD EPYC, Intel Xeon).", "optB88-vdW single point on a slab, with a search for lower electronic states, 2 runs (84 to 86 atoms): 29 to 41 s each on 16 vCPUs (AMD EPYC).", "RPBE single point on a slab, with a search for lower electronic states, 2 runs (84 to 86 atoms): 28 to 72 s each on 16 vCPUs (AMD EPYC, Intel Xeon).", "rev-vdW-DF2 force constants of an adsorbate by finite differences in the DFT code (86 atoms): 149 s on 16 vCPUs (AMD EPYC)."]}